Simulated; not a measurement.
{"formula": "La2CoInO6", "space_group": "P2_1/c", "property": "band gap", "method": {"name": "HSE06, without phonons or spin–orbit coupling, but for the values that name the coupling", "program": "dft", "known_error": "In our tests on eight compounds of Cr, Fe, Co or Ni without moments, HSE06's gap was always wider than the measured one, by 0.5 to 2.3 eV, about as much as it lay above plain r²SCAN's."}, "notes": ["If this gap lies between the filled and the empty d levels of Co, HSE06 may overstate it, since in pyrite it sets such levels over 1 eV farther apart than GW does (Zhang and Jiang, 2021, Front. Chem. 9, 747972).", "Coordinates of k are in the reciprocal axes of the conventional cell."], "values": {"band_gap_eV": 3.79, "gap_type": "indirect, but nearly direct", "valence_top_at": "zone-boundary point k = (0.5, 0.5, −0.5)", "conduction_bottom_at": "Γ", "least_direct_gap_eV": 3.81, "least_direct_gap_at": "zone-boundary point k = (0.5, 0.5, −0.5)", "band_gap_with_spin_orbit_eV": 3.76}, "structure": {"cell": {"a": 5.593, "b": 5.638, "c": 9.658, "beta": 124.84}, "sites": [["La", "4e", 0.2393, 0.0384, 0.7491], ["Co", "2a", 0, 0, 0], ["In", "2d", 0.5, 0, 0.5], ["O", "4e", 0.1507, 0.224, 0.4527], ["O", "4e", 0.2298, 0.7007, 0.4551], ["O", "4e", 0.3217, 0.0206, 0.2365]], "relaxed_in": "r²SCAN+U (U = 2.3 eV on Co)", "starting_structure": "a calculated one from the Alexandria database"}, "ground_state": {"method": "r²SCAN+U", "program": "dft", "energy_above_hull_meV_per_atom": 28, "band_gap_eV": 2.55, "magnetic_order": "none"}, "notes_on_the_results": {"notes": ["The gap with spin–orbit coupling is HSE06's, less the 0.03 eV that the coupling takes from the gap in r²SCAN on this structure."]}, "run_times": {"this_property": ["HSE06 single point with band energies (20 atoms, 32 k-points, bands at 1 k-point): 32 s on 16 vCPUs (Intel Xeon).", "r²SCAN single point (20 atoms, 36 k-points): 15 s on 4 vCPUs (Intel Xeon).", "r²SCAN single point (20 atoms, 150 k-points): 7 s on 16 vCPUs (AMD EPYC).", "r²SCAN single point with band energies (20 atoms, 36 k-points, bands at 92 k-points): 10 s on 16 vCPUs (AMD EPYC).", "r²SCAN single point with band energies (20 atoms, 36 k-points, bands at 10 k-points): 18 s on 4 vCPUs (Intel Xeon).", "r²SCAN+SOC single point with band energies (20 atoms, 36 k-points, with a search for the band edges over many further k-points): 12 s on 16 vCPUs (AMD EPYC).", "Together these used 18 vCPU-minutes.", "Of these, the runs added for a hybrid functional (methods run: HSE06) used 8.5 vCPU-minutes.", "Of these, the runs added for a study of the band edges with spin–orbit coupling (methods run: r²SCAN, r²SCAN+SOC) used 9.9 vCPU-minutes.", "A calculation may also rest on runs that weren't added for it."]}}